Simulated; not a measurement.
{"material": "amorphous SiO₂/largely crystalline HfO₂ with an oxide layer of 75% Mo and 25% Ta", "family": "dipole layers between amorphous silica and largely crystalline hafnia", "design": {"dopant": "Ta", "codopant": "Mo", "share": 75}, "added_cations_1e14_per_cm2": {"Mo": 5.44, "Ta": 1.81}, "method": "Learned potentials made this structure. NEP89 quenched the two films, and PET-MAD relaxed them, and then, with every mass set to 25 u, melted the middle of the stack at 5000 K, held it at 3200 K for 4.5 ps, cooled it to 1400 K in 9 ps and then to 100 K, and relaxed it. r²SCAN at 500 eV (PAW, Γ point, dipole correction) then relaxed it for up to 12 steps, towards 0.12 eV/Å. Atoms tagged 0 stayed where the potentials put them, and those tagged 2 moved as one body. The undoped stacks' and crystalline oxides' values were calculated beforehand in the DFT code, with the same PAW files. A threshold shift is the vacuum step of a blank, which is the same stack with a layer of HfO₂, less this stack's.", "check_against_measurements": "This method missed its check: for six elements, differences between mean shifts were 0.32 V off, where 0.25 was allowed and predicting no change gives 0.44. That supports a large change's direction, and not its size. The other quantities are unchecked. No measured shift was compared for Mo.", "limits": "There is no silicon channel, gate metal or fixed charge, and the layer was put at the interface by hand. The potentials have no explicit long-range electrostatics. PET-MAD's energies favour large dipoles more than r²SCAN's do, so it probably exaggerates differences between layers. The slab's free faces can set its gap. The melt's height is fixed by an assumed volume for each oxide, which the added thickness mostly repeats.", "note": "This is one small glass. Its step scatters from glass to glass by 0.6 to 1.2 V, depending on the layer, so only the mean of many is a prediction. A state's shares are as the DFT code divides it among the atoms, and another division would give other shares.", "zero_of_the_shifts": "The blank only adds HfO₂ to HfO₂, which should shift nothing, yet its vacuum step lies 0.26 ± 0.05 V from that of the stack with no layer, for an unknown cause. So the zero of these shifts is unsure by about that much, and those from the blank were mostly more negative than the measured ones.", "threshold_shift_of_all_cells_V": {"mean": -0.42, "standard_error": 0.08, "cells": 127, "mean_from_the_stack_with_no_layer": -0.156}, "r2SCAN": {"vacuum_step_hafnia_less_silica_eV": -0.839, "slab_gap_eV": 2.081, "highest_filled_state_shares": {"O": 0.93, "Si": 0.0, "Hf": 0.06, "Mo": 0.0, "Ta": 0.0}, "lowest_empty_state_shares": {"O": 0.39, "Si": 0.01, "Hf": 0.03, "Mo": 0.57, "Ta": 0.01}, "threshold_shift_V": -1.088, "largest_force_left_eV_per_angstrom": 0.196, "dopants": {"Mo": {"effective_coordination_number": 4.04, "oxygen_bond_angstrom": 1.788, "share_of_its_oxygens_on_Si": 0.27, "share_of_its_oxygens_on_Hf": 0.38}, "Ta": {"effective_coordination_number": 4.89, "oxygen_bond_angstrom": 1.91, "share_of_its_oxygens_on_Si": 0.11, "share_of_its_oxygens_on_Hf": 0.56}}, "Si_O_Si_bridges": 44, "oxygens_on_one_Si": 8, "O_O_bonds": 0}, "structure_from_the_learned_potentials": {"cell_angstrom": [10.5, 10.5, 30.0], "elements": "O O O O Si O O Si Si Si O O Si O O O O Si Si O O O O O Si Si O Si O O O O O Si Si Si O Si Si Si Si O O O O O O Si O O O O O O O O O O Si Si Si O O Si O O Si O O O Si O O O O O Hf O O Hf O O O O Hf O O O O O O O Hf O Hf O Hf O O Hf O O Hf Hf Hf Hf O Hf Hf O O Hf O O Hf O O O O O O Hf Hf O Hf O O O O O Hf Hf Hf O O Hf O Hf O O Hf O O O O O O Mo O O O O O O O O O Mo O Mo O O O O Mo O O O O Ta Mo O O Mo Ta", "tags": "1011010000011000100100010110010101111111100011011001010111101110100100012111122221221221111122111222111211122112121221212111211212122222122112221111111111111111111111111111111", "positions_angstrom": [[4.787, 7.917, 10.483], [8.428, 9.501, 7.176], [1.349, 2.349, 9.314], [9.205, 5.218, 12.927], [6.46, 1.243, 5.699], [4.666, 5.735, 11.99], [7.334, 5.438, 5.416], [0.918, 10.482, 6.214], [5.293, 10.36, 7.944], [8.407, 6.592, 5.875], [3.147, 2.494, 5.782], [7.1, 6.668, 11.862], [5.962, 9.01, 10.308], [2.041, 4.934, 5.753], [6.105, 4.55, 7.666], [6.341, 0.931, 7.292], [5.278, 10.279, 9.551], [0.314, 2.493, 8.026], [7.405, 8.448, 7.871], [1.914, 10.287, 9.643], [0.814, 1.424, 6.936], [8.409, 8.034, 5.044], [5.873, 8.886, 7.483], [4.838, 5.483, 9.539], [0.693, 5.272, 6.62], [4.187, 1.576, 12.39], [5.729, 1.793, 11.988], [3.574, 0.929, 5.828], [9.287, 2.164, 8.419], [5.223, 2.797, 9.518], [3.861, 0.274, 7.303], [3.466, 1.498, 10.946], [2.281, 0.068, 5.315], [0.596, 9.567, 9.021], [0.16, 5.311, 12.186], [8.213, 4.76, 14.168], [3.095, 7.682, 15.285], [1.092, 6.578, 9.495], [8.996, 1.383, 9.812], [6.248, 5.272, 12.118], [1.995, 1.23, 10.347], [7.872, 6.982, 7.367], [10.147, 10.115, 5.265], [5.003, 0.852, 5.029], [0.991, 3.033, 17.326], [0.46, 8.067, 9.568], [0.218, 3.897, 7.285], [6.336, 2.526, 10.683], [9.47, 2.219, 11.123], [9.927, 5.966, 5.849], [1.153, 6.205, 7.848], [3.985, 0.344, 13.465], [7.592, 0.254, 5.039], [3.741, 2.886, 13.27], [3.555, 4.084, 7.793], [7.4, 1.484, 10.038], [9.166, 7.459, 17.644], [6.748, 4.051, 11.142], [0.154, 2.322, 12.223], [6.264, 4.364, 6.034], [4.137, 6.446, 10.589], [9.796, 10.454, 9.574], [0.175, 5.744, 10.592], [4.898, 4.13, 8.707], [0.333, 8.098, 15.643], [6.743, 2.852, 5.585], [3.355, 4.049, 6.167], [0.789, 3.813, 12.22], [0.94, 9.397, 7.417], [4.732, 4.597, 5.479], [8.635, 9.6, 5.566], [7.302, 8.514, 9.496], [4.408, 9.496, 23.155], [5.857, 7.72, 20.852], [7.832, 6.224, 19.286], [1.298, 5.592, 15.805], [1.962, 1.187, 17.547], [7.176, 0.75, 24.915], [1.879, 9.494, 22.949], [0.636, 2.496, 24.537], [7.176, 7.752, 24.927], [3.091, 2.22, 16.094], [7.176, 4.245, 24.921], [4.733, 4.25, 24.964], [1.883, 2.344, 20.872], [4.733, 7.744, 24.966], [4.412, 2.498, 23.15], [5.697, 4.21, 20.603], [8.371, 0.879, 21.368], [2.612, 4.241, 21.294], [0.616, 0.61, 20.75], [2.766, 10.116, 18.768], [5.881, 2.497, 24.544], [9.655, 9.496, 23.158], [4.389, 0.64, 19.499], [8.313, 5.828, 15.395], [6.93, 2.695, 20.927], [4.734, 0.749, 24.966], [7.128, 6.005, 22.966], [5.88, 9.496, 24.547], [8.326, 7.808, 21.353], [2.122, 10.375, 15.829], [6.832, 2.59, 17.389], [0.631, 5.997, 24.54], [9.422, 0.961, 19.678], [1.713, 9.325, 20.556], [9.553, 4.847, 17.65], [3.293, 7.747, 23.435], [5.876, 5.998, 24.547], [8.154, 4.254, 21.393], [7.651, 0.588, 13.983], [8.54, 7.748, 23.448], [3.14, 0.704, 21.264], [7.126, 9.498, 22.962], [6.736, 5.899, 20.911], [4.41, 5.999, 23.147], [9.989, 4.25, 24.968], [5.68, 9.54, 18.796], [1.93, 7.75, 24.913], [4.768, 9.58, 15.813], [9.656, 6.0, 23.154], [1.802, 6.105, 20.852], [6.929, 9.362, 20.795], [9.914, 10.485, 15.425], [3.296, 4.248, 23.432], [5.872, 0.732, 20.856], [1.06, 6.333, 13.122], [1.883, 2.499, 22.949], [5.778, 2.664, 15.53], [1.93, 4.244, 24.906], [9.83, 9.293, 17.123], [3.298, 0.747, 23.432], [8.544, 4.249, 23.447], [9.99, 0.748, 24.966], [9.659, 2.5, 23.154], [0.635, 9.494, 24.539], [2.995, 7.735, 21.093], [8.547, 0.748, 23.444], [1.93, 0.745, 24.903], [0.192, 2.976, 19.806], [9.564, 7.486, 19.777], [1.88, 6.003, 22.953], [9.987, 7.745, 24.971], [7.132, 2.503, 22.96], [2.572, 6.533, 10.205], [6.486, 9.461, 11.776], [3.976, 4.83, 15.417], [8.892, 1.344, 14.847], [0.52, 8.707, 18.882], [6.767, 4.523, 17.483], [1.188, 1.199, 11.738], [2.856, 2.145, 19.112], [9.02, 8.484, 13.075], [10.294, 1.885, 13.705], [0.082, 0.581, 17.945], [2.088, 8.973, 13.487], [7.788, 9.576, 16.732], [1.444, 6.976, 14.869], [6.618, 8.129, 14.403], [0.508, 4.294, 18.487], [8.461, 3.285, 14.68], [5.285, 1.673, 18.103], [8.355, 1.656, 16.59], [6.316, 7.176, 17.101], [7.367, 8.22, 12.879], [8.554, 9.614, 19.395], [6.658, 4.853, 13.619], [0.521, 7.8, 21.196], [7.902, 2.301, 19.168], [6.091, 9.005, 17.031], [4.159, 3.195, 15.078], [10.467, 5.666, 20.024], [1.99, 5.248, 18.758], [3.171, 9.62, 14.655], [7.872, 6.018, 17.27]]}, "structure_after_r2SCAN": {"cell_angstrom": [10.5, 10.5, 30.0], "elements": "O O O O Si O O Si Si Si O O Si O O O O Si Si O O O O O Si Si O Si O O O O O Si Si Si O Si Si Si Si O O O O O O Si O O O O O O O O O O Si Si Si O O Si O O Si O O O Si O O O O O Hf O O Hf O O O O Hf O O O O O O O Hf O Hf O Hf O O Hf O O Hf Hf Hf Hf O Hf Hf O O Hf O O Hf O O O O O O Hf Hf O Hf O O O O O Hf Hf Hf O O Hf O Hf O O Hf O O O O O O Mo O O O O O O O O O Mo O Mo O O O O Mo O O O O Ta Mo O O Mo Ta", "tags": "1011010000011000100100010110010101111111100011011001010111101110100100012111122221221221111122111222111211122112121221212111211212122222122112221111111111111111111111111111111", "positions_angstrom": [[4.714, 7.923, 10.385], [8.428, 9.501, 7.176], [1.347, 2.331, 9.305], [9.093, 5.043, 12.723], [6.46, 1.243, 5.699], [4.598, 5.772, 11.953], [7.334, 5.438, 5.416], [0.918, 10.482, 6.214], [5.293, 10.36, 7.944], [8.407, 6.592, 5.875], [3.147, 2.494, 5.782], [7.017, 6.748, 11.91], [5.925, 8.983, 10.291], [2.041, 4.934, 5.753], [6.105, 4.55, 7.666], [6.341, 0.931, 7.292], [5.291, 10.286, 9.545], [0.314, 2.493, 8.026], [7.405, 8.448, 7.871], [1.906, 10.241, 9.613], [0.814, 1.424, 6.936], [8.409, 8.034, 5.044], [5.873, 8.886, 7.483], [4.792, 5.49, 9.515], [0.693, 5.272, 6.62], [4.166, 1.55, 12.312], [5.714, 1.839, 11.975], [3.574, 0.929, 5.828], [9.287, 2.164, 8.419], [5.223, 2.794, 9.5], [3.861, 0.274, 7.303], [3.492, 1.473, 10.848], [2.281, 0.068, 5.315], [0.573, 9.534, 9.015], [0.059, 5.168, 12.034], [8.104, 4.406, 13.889], [3.075, 7.442, 15.006], [1.046, 6.55, 9.474], [8.992, 1.363, 9.806], [6.185, 5.334, 12.07], [2.012, 1.189, 10.295], [7.872, 6.982, 7.367], [10.147, 10.115, 5.265], [5.003, 0.852, 5.029], [0.775, 2.606, 17.14], [0.406, 8.035, 9.561], [0.218, 3.897, 7.285], [6.336, 2.569, 10.674], [9.49, 2.103, 11.159], [9.927, 5.966, 5.849], [1.153, 6.205, 7.848], [3.949, 0.289, 13.344], [7.592, 0.254, 5.039], [3.631, 2.832, 13.192], [3.555, 4.084, 7.793], [7.403, 1.523, 10.039], [8.987, 7.06, 17.422], [6.711, 4.124, 11.072], [0.198, 2.203, 12.231], [6.264, 4.364, 6.034], [4.074, 6.457, 10.548], [9.776, 10.429, 9.547], [0.108, 5.606, 10.45], [4.898, 4.13, 8.707], [0.298, 7.762, 15.494], [6.743, 2.852, 5.585], [3.355, 4.049, 6.167], [0.771, 3.715, 12.195], [0.94, 9.397, 7.417], [4.732, 4.597, 5.479], [8.635, 9.6, 5.566], [7.288, 8.502, 9.496], [4.182, 9.007, 22.958], [5.653, 7.218, 20.609], [7.677, 5.767, 19.072], [1.375, 5.251, 15.449], [1.789, 0.814, 17.336], [6.951, 0.261, 24.718], [1.653, 9.005, 22.752], [0.411, 2.007, 24.34], [6.951, 7.263, 24.73], [2.959, 1.947, 15.991], [6.951, 3.756, 24.724], [4.508, 3.761, 24.767], [1.719, 1.861, 20.678], [4.507, 7.255, 24.769], [4.186, 2.009, 22.953], [5.542, 3.716, 20.375], [8.185, 0.45, 21.182], [2.427, 3.758, 21.105], [0.446, 0.129, 20.576], [2.579, 9.674, 18.539], [5.656, 2.008, 24.347], [9.429, 9.007, 22.961], [4.23, 0.155, 19.247], [8.343, 5.215, 15.274], [6.77, 2.199, 20.72], [4.509, 0.26, 24.769], [6.902, 5.516, 22.769], [5.654, 9.007, 24.35], [8.111, 7.273, 21.16], [2.077, 10.064, 15.613], [6.697, 2.165, 17.207], [0.406, 5.508, 24.343], [9.258, 0.453, 19.518], [1.556, 8.87, 20.346], [9.406, 4.426, 17.508], [3.068, 7.257, 23.238], [5.65, 5.508, 24.35], [7.974, 3.761, 21.183], [7.799, 0.029, 13.581], [8.315, 7.259, 23.252], [2.965, 0.203, 21.048], [6.901, 9.009, 22.765], [6.572, 5.406, 20.7], [4.185, 5.51, 22.95], [9.763, 3.761, 24.771], [5.494, 9.052, 18.502], [1.704, 7.261, 24.716], [4.781, 9.295, 15.504], [9.431, 5.511, 22.957], [1.613, 5.634, 20.664], [6.72, 8.848, 20.611], [9.834, 10.184, 15.253], [3.071, 3.759, 23.235], [5.698, 0.225, 20.616], [0.943, 6.253, 12.901], [1.658, 2.01, 22.752], [5.655, 2.291, 15.351], [1.704, 3.754, 24.709], [9.744, 8.868, 16.93], [3.073, 0.258, 23.235], [8.319, 3.76, 23.25], [9.764, 0.259, 24.77], [9.434, 2.011, 22.957], [0.409, 9.005, 24.342], [2.805, 7.262, 20.904], [8.321, 0.259, 23.247], [1.704, 0.256, 24.706], [0.031, 2.499, 19.646], [9.378, 7.042, 19.578], [1.655, 5.514, 22.756], [9.762, 7.256, 24.774], [6.906, 2.013, 22.763], [2.503, 6.517, 10.209], [6.378, 9.397, 11.778], [4.011, 4.539, 15.555], [8.871, 0.999, 14.539], [0.339, 8.274, 18.674], [6.599, 4.088, 17.321], [1.248, 1.121, 11.705], [2.707, 1.691, 18.916], [9.18, 8.346, 12.726], [10.436, 1.68, 13.722], [-0.093, 0.162, 17.761], [2.162, 8.798, 13.187], [7.721, 9.384, 16.709], [1.441, 6.72, 14.643], [7.018, 8.027, 14.486], [0.332, 3.845, 18.349], [8.231, 2.821, 13.947], [5.143, 1.218, 17.881], [8.23, 1.497, 16.161], [6.267, 6.802, 16.787], [7.5, 8.314, 12.861], [8.378, 9.104, 19.304], [6.536, 4.786, 13.535], [0.335, 7.354, 20.971], [7.762, 1.795, 18.939], [6.058, 8.638, 16.75], [4.052, 2.949, 15.025], [10.283, 5.191, 19.866], [1.817, 4.801, 18.58], [3.176, 9.423, 14.414], [7.736, 5.567, 17.066]]}, "run_times": ["melt and quench of 2 cells with the learned potential PET-MAD, 64 runs (175 atoms): 2,414 to 6,155 s each on 4 vCPUs (AMD EPYC, Intel Xeon).", "r²SCAN relaxation, 128 runs (175 atoms): 132 to 1,248 s each on 16 vCPUs (AMD EPYC, Intel Xeon).", "HSE06 single point, 4 runs (175 atoms): 655 to 1,782 s each on 16 vCPUs (AMD EPYC, Intel Xeon)."]}